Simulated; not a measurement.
{"formula": "RbNaCd3O4", "space_group": "Cm", "property": "orbital make-up of the electronic states", "method": {"name": "r²SCAN, with Löwdin's projections of the states", "program": "our DFT code", "known_error": "In our tests on 61 crystals, our DFT code and VASP agreed within 0.05 eV on a centre and 1 point on a share nine times in ten, but another choice of orbitals often changes a share by 10 to 60% of itself, and typically moves a centre by 0.1 eV, or by 0.3 for an early metal's d and 0.7 for a metal's p."}, "notes": ["Our DFT code projects the states on free atoms' orbitals, made orthogonal by Löwdin's method, and our own script averages over energy, so counts and shares are approximate.", "A shell's centre is the mean energy of the middle 80% of its filled states, over all its element's atoms, and its marks are the means around their 10% and 90% points. Its count includes its share of the bonds, so a formally empty shell has one too.", "What a shell has below the lowest energy that is counted, as in the 2s bands of N, O and F, is left out, so its count can be short.", "In our tests against measurement (in arXiv:1505.05245 and arXiv:2007.11150), r²SCAN put the d states of Zn and Cd 1.6 to 3.2 eV too high.", "Energies are from the valence-band top, and states are counted down to −12 eV, or −17 for Rb 4p and Cd 4d. A shell may have gaps between its marks, so its centre is a mean and needn't be a level. Weight in a distant band can pull a mark far out, and the centre too.", "The shares of the highest filled and the lowest empty state are means over any states that are degenerate with them. Those within 0.3 eV can differ, since a flatter band nearby can outweigh that state.", "These states are calculated without spin–orbit coupling, which would split Rb 4p.", "The remaining notes are on the crystal's structure and ground state.", "The gap of an oxide of Zn, Cd, In or tetravalent Sn in r²SCAN is often half the real one."], "caution": "Some of these results are doubtful; see the notes after them.", "structure": {"cell": {"a": 12.974, "b": 3.678, "c": 9.089, "beta": 135.02}, "sites": [["Rb", "2a", 0, 0, 0], ["Na", "2a", 0.186, 0, 0.5529], ["Cd", "2a", 0.3842, 0, 0.2009], ["Cd", "2a", 0.6359, 0, 0.8132], ["Cd", "2a", 0.813, 0, 0.4487], ["O", "2a", 0.2432, 0, 0.8511], ["O", "2a", 0.4084, 0, 0.6403], ["O", "2a", 0.6025, 0, 0.3507], ["O", "2a", 0.773, 0, 0.1717]], "relaxed_in": "r²SCAN", "starting_structure": "a calculated one from the Materials Project"}, "values": {"filled_shells": {"Rb 4p": {"electrons_per_atom": 6.0, "centre_eV": -10.11, "lower_mark_eV": -10.3, "upper_mark_eV": -9.9}, "Cd 4d": {"electrons_per_atom": 9.9, "centre_eV": -6.76, "lower_mark_eV": -7.2, "upper_mark_eV": -5.5}, "O 2p": {"electrons_per_atom": 5.3, "centre_eV": -1.56, "lower_mark_eV": -4.6, "upper_mark_eV": -0.4}}, "shares_within_0.3_eV_of_the_valence_band_top_percent": {"O 2p": 91, "Cd 4d": 6, "the rest": 3}, "shares_within_0.3_eV_of_the_conduction_band_bottom_percent": {"O 2p": 23, "Cd 4d": 1, "the rest": 76}, "shares_of_the_highest_filled_state_percent": {"O 2p": 91, "Cd 4d": 8, "the rest": 1}, "shares_of_the_lowest_empty_state_percent": {"O 2p": 16, "Cd 4d": 1, "the rest": 83}}, "ground_state": {"method": "r²SCAN", "program": "our DFT code", "energy_above_hull_meV_per_atom": 7, "magnetic_order": "none"}, "notes_on_the_results": {"notes": ["The highest energy at which Rb 4p holds most of the states is −9.69 eV, and the next band begins 2.30 eV above that.", "The rest of the states lies in shells that aren't named, such as most elements' outer s, or in no orbital, as between the atoms. At the conduction-band bottom it is so large that the named shells are a poor description. Most metals' empty p shells aren't projected on, so their neighbours' counts and shares take in part of that weight."]}, "run_times": {"this_property": ["Our DFT code, r²SCAN single point with density of states (9 atoms, 9×9×9 k-mesh, 16×16×16 k-mesh for the density of states): 1.7 min on 16 vCPUs (AMD EPYC)."]}}